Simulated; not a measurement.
{"series": "Core levels after adsorption of compounds of Zr on bare MgO(100)", "what_changes": "the ligands", "about": "These values are gathered from the members' own records, and the series may have further members that aren't given here. A pair of members is compared in the methods that have both. The methods disagree on it if two put it in opposite orders, each by more than any stated margin, and it's otherwise too close to tell if one is within that margin. Signs are counted likewise. A percentage is null where the mean size is within the margin. Agreement between methods doesn't show that they're right.", "quantities": [{"quantity": "Zr 3d5/2 binding energy from the clean face's vacuum level, in eV", "methods_and_checks": ["Plane-wave PAW DFT in VASP 6.6.1, as the difference of total energies with and without a core hole, corrected on a surface for the hole's periodic images. Each functional takes the same structure, which r²SCAN+rVV10 in our DFT code relaxed, mostly from a learned potential's proposal. Each element's binding energies are tied to one measured line, so the functionals' agreement on their size shows little, and it's their changes between members that test them. The runs have a frozen core, and on our test molecules r²SCAN's 2p shifts of Al, Si, P and S were on average 6 to 7% larger than all-electron PySCF's, by up to 0.6 eV, and some metals' were off by as large a share or more. A small shift whose initial- and final-state parts nearly cancel can be off by a larger one. A member with unlike atoms of an element gives the sort that its note names. Unless the quantity names an element, that atom can be of another element from one member to the next, as the one that binds comes first. Outside metals each face has its own zero, its vacuum level, so a change of binding energy between faces includes that of their potentials, and spectra wouldn't show it as it stands. Members can differ in their site and coverage, and their own records have the known errors."], "members": [{"member": "ZrCl4", "note": "3d5/2 of Zr in ZrCl4, bonded to 4 Cl, and to O of the surface; its own record has a doubt; its sort is unchecked against measurements. Its energy was slow to settle, probably as electrons drifted into a level that the hole pulls down, so every functional's value may include some or all of that transfer.", "r²SCAN": 186.93, "HSE06": 186.95, "PBEsol": 186.5}, {"member": "Zr(NMe2)4", "note": "3d5/2 of Zr in Zr(NMe2)4, bonded to 4 N, and to O of the surface; its sort is unchecked against measurements", "r²SCAN": 185.1, "HSE06": 185.09, "PBEsol": 184.78}, {"member": "ZrCp(NMe2)3", "note": "3d5/2 of Zr in ZrCp(NMe2)3, bonded to 3 N and 5 C, and to O of the surface; its sort is unchecked against measurements", "r²SCAN": 185.6, "HSE06": 185.58, "PBEsol": 185.3}, {"member": "Zr(NEtMe)4", "note": "3d5/2 of Zr in Zr(NEtMe)4, bonded to 4 N, and to O of the surface; its sort is unchecked against measurements", "r²SCAN": 185.18, "HSE06": 185.17, "PBEsol": 184.85}], "agreement": {"margin": 0.1, "all methods": {"on_each_member's_sign": {"agree": 4, "disagree": 0}, "on_each_pair's_order": {"agree": 5, "disagree": 0, "too_close_to_tell": 1}}, "HSE06 against r²SCAN": {"on_each_member's_sign": {"agree": 4, "disagree": 0}, "on_each_pair's_order": {"agree": 5, "disagree": 0, "too_close_to_tell": 1}, "mean_difference": -0.005, "mean_absolute_difference_as_percent_of_the_mean_size": 0.0, "mean_absolute_difference_in_changes_between_members_as_percent_of_their_mean_size": 2.0}, "PBEsol against r²SCAN": {"on_each_member's_sign": {"agree": 4, "disagree": 0}, "on_each_pair's_order": {"agree": 5, "disagree": 0, "too_close_to_tell": 1}, "mean_difference": -0.345, "mean_absolute_difference_as_percent_of_the_mean_size": 0.2, "mean_absolute_difference_in_changes_between_members_as_percent_of_their_mean_size": 6.8}}}, {"quantity": "shift of the named atom's line from the free molecule's, in eV", "methods_and_checks": ["Plane-wave PAW DFT in VASP 6.6.1, as the difference of total energies with and without a core hole, corrected on a surface for the hole's periodic images. Each functional takes the same structure, which r²SCAN+rVV10 in our DFT code relaxed, mostly from a learned potential's proposal. Each element's binding energies are tied to one measured line, so the functionals' agreement on their size shows little, and it's their changes between members that test them. The runs have a frozen core, and on our test molecules r²SCAN's 2p shifts of Al, Si, P and S were on average 6 to 7% larger than all-electron PySCF's, by up to 0.6 eV, and some metals' were off by as large a share or more. A small shift whose initial- and final-state parts nearly cancel can be off by a larger one. A member with unlike atoms of an element gives the sort that its note names. Unless the quantity names an element, that atom can be of another element from one member to the next, as the one that binds comes first. Outside metals each face has its own zero, its vacuum level, so a change of binding energy between faces includes that of their potentials, and spectra wouldn't show it as it stands. Members can differ in their site and coverage, and their own records have the known errors."], "members": [{"member": "ZrCl4", "note": "3d5/2 of Zr in ZrCl4, bonded to 4 Cl, and to O of the surface; counted from free ZrCl4's Zr bonded to 4 Cl; its own record has a doubt; its sort is unchecked against measurements. Its energy was slow to settle, probably as electrons drifted into a level that the hole pulls down, so every functional's value may include some or all of that transfer.", "r²SCAN": -2.42, "HSE06": -2.4, "PBEsol": -2.45}, {"member": "Zr(NMe2)4", "note": "3d5/2 of Zr in Zr(NMe2)4, bonded to 4 N, and to O of the surface; counted from free Zr(NMe2)4's Zr bonded to 4 N; its sort is unchecked against measurements", "r²SCAN": -0.12, "HSE06": -0.13, "PBEsol": -0.15}, {"member": "ZrCp(NMe2)3", "note": "3d5/2 of Zr in ZrCp(NMe2)3, bonded to 3 N and 5 C, and to O of the surface; counted from free ZrCp(NMe2)3's Zr bonded to 3 N and 5 C; its sort is unchecked against measurements", "r²SCAN": 0.14, "HSE06": 0.18, "PBEsol": 0.11}, {"member": "Zr(NEtMe)4", "note": "3d5/2 of Zr in Zr(NEtMe)4, bonded to 4 N, and to O of the surface; counted from free Zr(NEtMe)4's Zr bonded to 4 N; its sort is unchecked against measurements", "r²SCAN": 0.03, "HSE06": 0.02, "PBEsol": -0.01}], "agreement": {"margin": 0.1, "all methods": {"on_each_member's_sign": {"agree": 3, "disagree": 0, "too_close_to_tell": 1}, "on_each_pair's_order": {"agree": 6, "disagree": 0}}, "HSE06 against r²SCAN": {"on_each_member's_sign": {"agree": 3, "disagree": 0, "too_close_to_tell": 1}, "on_each_pair's_order": {"agree": 6, "disagree": 0}, "mean_difference": 0.01, "mean_absolute_difference_as_percent_of_the_mean_size": 3.0, "mean_absolute_difference_in_changes_between_members_as_percent_of_their_mean_size": 2.3}, "PBEsol against r²SCAN": {"on_each_member's_sign": {"agree": 3, "disagree": 0, "too_close_to_tell": 1}, "on_each_pair's_order": {"agree": 6, "disagree": 0}, "mean_difference": -0.0325, "mean_absolute_difference_as_percent_of_the_mean_size": 4.8, "mean_absolute_difference_in_changes_between_members_as_percent_of_their_mean_size": 0.4}}}, {"quantity": "shift from the substrate's own line, of a surface atom that the species has changed, in eV", "methods_and_checks": ["Plane-wave PAW DFT in VASP 6.6.1, as the difference of total energies with and without a core hole, corrected on a surface for the hole's periodic images. Each functional takes the same structure, which r²SCAN+rVV10 in our DFT code relaxed, mostly from a learned potential's proposal. Each element's binding energies are tied to one measured line, so the functionals' agreement on their size shows little, and it's their changes between members that test them. The runs have a frozen core, and on our test molecules r²SCAN's 2p shifts of Al, Si, P and S were on average 6 to 7% larger than all-electron PySCF's, by up to 0.6 eV, and some metals' were off by as large a share or more. A small shift whose initial- and final-state parts nearly cancel can be off by a larger one. A member with unlike atoms of an element gives the sort that its note names. Unless the quantity names an element, that atom can be of another element from one member to the next, as the one that binds comes first. Outside metals each face has its own zero, its vacuum level, so a change of binding energy between faces includes that of their potentials, and spectra wouldn't show it as it stands. Members can differ in their site and coverage, and their own records have the known errors."], "members": [{"member": "ZrCl4", "note": "2p3/2 of surface Mg bonded to 5 O, and to Cl of the species; its sort is unchecked against measurements", "r²SCAN": 0.91, "HSE06": 0.94, "PBEsol": 0.87}, {"member": "Zr(NMe2)4", "note": "2p3/2 of surface Mg bonded to 5 O, and to N of the species; its sort is unchecked against measurements", "r²SCAN": 0.36, "HSE06": 0.41, "PBEsol": 0.33}, {"member": "ZrCp(NMe2)3", "note": "2p3/2 of surface Mg bonded to 5 O, and to N of the species; its sort is unchecked against measurements", "r²SCAN": 0.47, "HSE06": 0.52, "PBEsol": 0.44}, {"member": "Zr(NEtMe)4", "note": "2p3/2 of surface Mg bonded to 5 O, and to N of the species; its sort is unchecked against measurements", "r²SCAN": 0.44, "HSE06": 0.49, "PBEsol": 0.41}], "agreement": {"margin": 0.1, "all methods": {"on_each_member's_sign": {"agree": 4, "disagree": 0}, "on_each_pair's_order": {"agree": 4, "disagree": 0, "too_close_to_tell": 2}}, "HSE06 against r²SCAN": {"on_each_member's_sign": {"agree": 4, "disagree": 0}, "on_each_pair's_order": {"agree": 4, "disagree": 0, "too_close_to_tell": 2}, "mean_difference": 0.045, "mean_absolute_difference_as_percent_of_the_mean_size": 8.3, "mean_absolute_difference_in_changes_between_members_as_percent_of_their_mean_size": 3.6}, "PBEsol against r²SCAN": {"on_each_member's_sign": {"agree": 4, "disagree": 0}, "on_each_pair's_order": {"agree": 4, "disagree": 0, "too_close_to_tell": 2}, "mean_difference": -0.0325, "mean_absolute_difference_as_percent_of_the_mean_size": 6.0, "mean_absolute_difference_in_changes_between_members_as_percent_of_their_mean_size": 1.8}}}, {"quantity": "N 1s binding energy from the clean face's vacuum level, in eV", "methods_and_checks": ["Plane-wave PAW DFT in VASP 6.6.1, as the difference of total energies with and without a core hole, corrected on a surface for the hole's periodic images. Each functional takes the same structure, which r²SCAN+rVV10 in our DFT code relaxed, mostly from a learned potential's proposal. Each element's binding energies are tied to one measured line, so the functionals' agreement on their size shows little, and it's their changes between members that test them. The runs have a frozen core, and on our test molecules r²SCAN's 2p shifts of Al, Si, P and S were on average 6 to 7% larger than all-electron PySCF's, by up to 0.6 eV, and some metals' were off by as large a share or more. A small shift whose initial- and final-state parts nearly cancel can be off by a larger one. A member with unlike atoms of an element gives the sort that its note names. Unless the quantity names an element, that atom can be of another element from one member to the next, as the one that binds comes first. Outside metals each face has its own zero, its vacuum level, so a change of binding energy between faces includes that of their potentials, and spectra wouldn't show it as it stands. Members can differ in their site and coverage, and their own records have the known errors."], "members": [{"member": "Zr(NMe2)4", "note": "1s of N in Zr(NMe2)4, bonded to 2 C and Zr, and to Mg of the surface; the mean of 2 at 402.33 and 1 at 402.70 in r²SCAN; its sort is unchecked against measurements", "r²SCAN": 402.46, "HSE06": 402.48, "PBEsol": 402.61}, {"member": "ZrCp(NMe2)3", "note": "1s of N in ZrCp(NMe2)3, bonded to 2 C and Zr, and to Mg of the surface; its sort is unchecked against measurements", "r²SCAN": 402.33, "HSE06": 402.34, "PBEsol": 402.5}, {"member": "Zr(NEtMe)4", "note": "1s of N in Zr(NEtMe)4, bonded to 2 C and Zr, and to Mg of the surface; its sort is unchecked against measurements", "r²SCAN": 402.3, "HSE06": 402.28, "PBEsol": 402.46}], "agreement": {"margin": 0.1, "all methods": {"on_each_member's_sign": {"agree": 3, "disagree": 0}, "on_each_pair's_order": {"agree": 2, "disagree": 0, "too_close_to_tell": 1}}, "HSE06 against r²SCAN": {"on_each_member's_sign": {"agree": 3, "disagree": 0}, "on_each_pair's_order": {"agree": 2, "disagree": 0, "too_close_to_tell": 1}, "mean_difference": 0.00333, "mean_absolute_difference_as_percent_of_the_mean_size": 0.0, "mean_absolute_difference_in_changes_between_members_as_percent_of_their_mean_size": 25.0}, "PBEsol against r²SCAN": {"on_each_member's_sign": {"agree": 3, "disagree": 0}, "on_each_pair's_order": {"agree": 2, "disagree": 0, "too_close_to_tell": 1}, "mean_difference": 0.16, "mean_absolute_difference_as_percent_of_the_mean_size": 0.0, "mean_absolute_difference_in_changes_between_members_as_percent_of_their_mean_size": 12.5}}}, {"quantity": "C 1s binding energy from the clean face's vacuum level, in eV", "methods_and_checks": ["Plane-wave PAW DFT in VASP 6.6.1, as the difference of total energies with and without a core hole, corrected on a surface for the hole's periodic images. Each functional takes the same structure, which r²SCAN+rVV10 in our DFT code relaxed, mostly from a learned potential's proposal. Each element's binding energies are tied to one measured line, so the functionals' agreement on their size shows little, and it's their changes between members that test them. The runs have a frozen core, and on our test molecules r²SCAN's 2p shifts of Al, Si, P and S were on average 6 to 7% larger than all-electron PySCF's, by up to 0.6 eV, and some metals' were off by as large a share or more. A small shift whose initial- and final-state parts nearly cancel can be off by a larger one. A member with unlike atoms of an element gives the sort that its note names. Unless the quantity names an element, that atom can be of another element from one member to the next, as the one that binds comes first. Outside metals each face has its own zero, its vacuum level, so a change of binding energy between faces includes that of their potentials, and spectra wouldn't show it as it stands. Members can differ in their site and coverage, and their own records have the known errors."], "members": [{"member": "Zr(NMe2)4", "note": "1s of C in Zr(NMe2)4, bonded to 3 H and N; its sort is unchecked against measurements", "r²SCAN": 290.06, "HSE06": 290.07, "PBEsol": 290.01}, {"member": "ZrCp(NMe2)3", "note": "1s of C in ZrCp(NMe2)3, bonded to 3 H and N; its sort is unchecked against measurements", "r²SCAN": 290.01, "HSE06": 290.03, "PBEsol": 289.95}, {"member": "Zr(NEtMe)4", "note": "1s of C in Zr(NEtMe)4, bonded to 3 H and N; its sort is unchecked against measurements", "r²SCAN": 289.95, "HSE06": 289.95, "PBEsol": 289.9}], "agreement": {"margin": 0.1, "all methods": {"on_each_member's_sign": {"agree": 3, "disagree": 0}, "on_each_pair's_order": {"agree": 1, "disagree": 0, "too_close_to_tell": 2}}, "HSE06 against r²SCAN": {"on_each_member's_sign": {"agree": 3, "disagree": 0}, "on_each_pair's_order": {"agree": 1, "disagree": 0, "too_close_to_tell": 2}, "mean_difference": 0.01, "mean_absolute_difference_as_percent_of_the_mean_size": 0.0, "mean_absolute_difference_in_changes_between_members_as_percent_of_their_mean_size": null}, "PBEsol against r²SCAN": {"on_each_member's_sign": {"agree": 3, "disagree": 0}, "on_each_pair's_order": {"agree": 1, "disagree": 0, "too_close_to_tell": 2}, "mean_difference": -0.0533, "mean_absolute_difference_as_percent_of_the_mean_size": 0.0, "mean_absolute_difference_in_changes_between_members_as_percent_of_their_mean_size": null}}}]}